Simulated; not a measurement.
{"formula": "Y3AsSe2", "space_group": "Immm", "property": "Bader charges", "method": {"name": "r²SCAN, with Bader's analysis of the density", "program": "our DFT code", "known_error": "In our tests on over 100 crystals, our DFT code's and VASP's mean charges of an element differed by 0.01 e in the median, and by about 0.3 e at most, in perchlorates, where our DFT code's match a calculation with all the electrons."}, "notes": ["A Bader charge is not an oxidation state: in a salt it's usually smaller, and in an alloy it also counts how the atoms share the space.", "Our own script averages the atoms' charges, and gives any maximum of the density on a bond between two like atoms of a non-metal or metalloid to those atoms.", "Electrons between the atoms, as in an electride, count as an atom's unless the density has a maximum there."], "values": {"mean_charges_e": {"Y": 1.74, "As": -2.04, "Se": -1.59}, "mean_basin_volumes_Å3": {"Y": 16.0, "As": 33.3, "Se": 32.0}}, "structure": {"cell": {"a": 4.09, "b": 5.769, "c": 12.31}, "sites": [["Y", "2a", 0, 0, 0], ["Y", "4i", 0, 0, 0.3414], ["As", "2d", 0.5, 0, 0.5], ["Se", "4j", 0.5, 0, 0.1687]], "relaxed_in": "r²SCAN", "starting_structure": "a calculated one from the Alexandria database"}, "ground_state": {"method": "r²SCAN", "program": "our DFT code", "energy_above_hull_meV_per_atom": 0, "magnetic_order": "none"}, "run_times": {"this_property": ["Our DFT code, r²SCAN single point with Bader charges (6 atoms, 576 k-points): 17 s on 4 vCPUs (AMD EPYC)."]}}